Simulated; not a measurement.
{"formula": "Rb3YNp2Te6", "space_group": "C2/m", "property": "magnetic ordering temperature, exchange couplings and magnons", "method": {"name": "r²SCAN+rVV10 fit to collinear orders' energies, with a classical Monte Carlo", "program": "The DFT code and UppASD 6.0.2", "known_error": "Our tests had too few crystals with such spins to give its error."}, "notes": ["These values belong to the calculated collinear order, which may well not be the real one, and another order would have others.", "The couplings are from the energies of collinear orders, with the relaxed crystal held. 16 runs were made, in cells of up to 24 atoms. The k-meshes have 12 to 27 points. The order's distortion, which is averaged out of the structure, is left out of these runs too. It lowers the calculated order, so the model can understate that order's stability and its ordering temperature.", "The Curie–Weiss temperature is much rougher than an ordering temperature, and can have the wrong sign where couplings compete.", "With the same couplings, quantum spins S would have mean-field and Curie–Weiss temperatures (S + 1)/S times as large as these classical ones.", "The remaining notes are on the crystal's structure and ground state.", "A partly filled 5f shell has several states in r²SCAN, and a calculation can end in one that is up to 0.1 eV per atom above the lowest, with another gap and another ranking of the magnetic orders.", "The ground state's moments on neptunium are the spins alone, without the orbital moments that spin–orbit coupling brings. The real moments on neptunium, and their order, may be quite different, or they may vanish.", "With moments on an open 5f shell, the gap in r²SCAN+rVV10 was typically one to two thirds of HSE06's in our tests, both without spin–orbit coupling, which may narrow them.", "With spin–orbit coupling a gap in r²SCAN+rVV10 is usually too narrow, so it needn't be nearer the real one than the gap without.", "r²SCAN+rVV10 can choose the wrong magnetic order, or give one to a crystal that really has none."], "caution": "Some of these results are doubtful; see the notes after them.", "values": {"neel_temperature_K": null}, "structure": {"cell": {"a": 7.911, "b": 13.732, "c": 8.838, "beta": 107.47}, "sites": [["Rb", "2a", 0, 0, 0], ["Rb", "4g", 0, 0.3314, 0], ["Y", "2d", 0, 0.5, 0.5], ["Np", "4h", 0, 0.1662, 0.5], ["Te", "4i", 0.2411, 0, 0.7056], ["Te", "8j", 0.2316, 0.3365, 0.7047]], "relaxed_in": "r²SCAN+rVV10", "starting_structure": "a calculated one from the Alexandria database"}, "ground_state": {"method": "r²SCAN+rVV10", "program": "dft", "energy_above_hull_meV_per_atom": 2, "magnetic_order": "antiferromagnetic"}, "notes_on_the_results": {"notes": ["The fit is too poor for any of the figures below to be given as a value. Such a misfit comes from couplings of more than two spins, from orbitals that are filled differently in different orders, or from longer couplings than could be fitted.", "They are fitted to E = −Σ J e·e over pairs of unit vectors, so a positive J favours parallel spins. There are 7 couplings, out to 9.1 Å, which take in those of longer bonds. Of the couplings, 6 are too small to tell from none, and taken as none. The fit misses the energies by 54 meV per spin, where those energies span 220 meV per spin. The spins are Np 4.0 μB, by the orders' net moments. Spin–orbit coupling is left out, and the functional describes the f moments of Np badly, so what follows may be far from the truth.", "The chief couplings in meV, each with the first atom's number of such neighbours and how their spins lie: Np–Np +72.1 (2 at 4.58 Å, half opposed).", "All of one atom's couplings add up to: Np 0.00 meV. In such a sum each counts as positive where it favours this order. In the model, parallel spins lie 72 meV per spin below this order, with the structure held.", "Cooled in UppASD, the model ends in a spiral or canted state, 72 meV per spin below this order. In that state the Np–Np pairs at 4.58 Å that are opposed in this order have a mean cosine of +1.00. The gain is under twice what the fit misses its own energies by, so it doesn't show which state is really lower.", "In a classical Monte Carlo (UppASD) the cooled state orders at 21 K, against 558 K in mean field. That state isn't the collinear order that was calculated. Its couplings of over a twentieth of the strongest join the spins only into chains. The Monte Carlo's figure then rests on what little holds the order together, and on the shape of the sample that was simulated, so it isn't given as a value. Whether and where the real crystal orders would also depend on quantum fluctuations and on the anisotropy, which is left out. The Curie–Weiss temperature is +558 K for these classical spins.", "The remaining notes are on the crystal's structure and ground state.", "In its magnetic order, a distortion strains the crystal by up to 0.3%, which is averaged out in the structure that is given.", "The ground state's band edges weren't searched for again with spin–orbit coupling, so its gap with that may be too wide."]}, "run_times": {"this_property": ["r²SCAN+rVV10 single point, 14 runs (24 atoms, spin-polarised): from 62 s (12 k-points) to 28 min (18 k-points) on 16 vCPUs (Intel Xeon), summing to 2.1 h.", "r²SCAN+rVV10 single point, 2 runs (12 atoms, 3×3×3 k-mesh, spin-polarised): 3.6 to 12 min each on 4 vCPUs (Intel Xeon).", "UppASD, classical Heisenberg Monte Carlo temperature scan with the model's ground state (4 spins and 4 couplings per cell, supercells of some thousands of spins): 78 s on 16 vCPUs (Intel Xeon).", "Together these used 35 vCPU-hours."]}}